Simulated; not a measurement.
{"formula": "CaEu2V2O8", "space_group": "R-3m", "property": "magnetic ground state among collinear orders", "method": {"name": "r²SCAN", "program": "dft", "known_error": "On compounds whose moments are Eu's in our tests, it told rightly whether a magnet has a net moment or is an antiferromagnet in 40 of 65, gave a net moment to 25 of the 51 antiferromagnets, and gave moments to all 6 that have no magnetic order. Its competing phases and elements may have used any of our builds. Put on one zero, their energies agreed within 0.13 meV per atom in nine of ten, but about one magnetic run in fifty ended in another state."}, "notes": ["The moments are spins alone, and a site's is that within a sphere whose radius is about 0.4 of its atom's shortest bond.", "r²SCAN can make the volume of a compound of divalent Eu 5% too small.", "r²SCAN puts europium's filled 4f states too high, so the real gap may be much wider than r²SCAN's."], "caution": "Some of these results are doubtful; see the notes after them.", "values": {"magnetic_order": "ferromagnetic", "kind_of_order_is_decided_in_this_method": true, "net_moment_μB_per_formula_unit": 14.0, "magnetisation_T": 0.94, "site_moments_μB": {"Eu": 6.55, "V": 0.14}, "list_of_orders": [{"order": "parallel spins", "energy_meV_per_magnetic_atom": 0}, {"order": "spins opposed in none of the Eu–Eu pairs at 3.45 Å, none at 5.57 Å and all at 6.14 Å", "energy_meV_per_magnetic_atom": 8.0}, {"order": "spins opposed in 1/6 of the Eu–Eu pairs at 3.45 Å, 1/3 at 5.57 Å and 2/3 at 6.14 Å", "energy_meV_per_magnetic_atom": 9.5}, {"order": "spins opposed in 1/3 of the Eu–Eu pairs at 3.45 Å, 2/3 at 5.57 Å and 2/3 at 6.14 Å", "energy_meV_per_magnetic_atom": 10.5}]}, "structure": {"cell": {"a": 5.568, "c": 19.494}, "sites": [["Ca", "3a", 0, 0, 0], ["Eu", "6c", 0, 0, 0.1991], ["V", "6c", 0, 0, 0.4039], ["O", "6c", 0, 0, 0.3175], ["O", "18h", 0.1643, 0.8357, 0.0997]], "relaxed_in": "r²SCAN", "starting_structure": "a calculated one from the Open Quantum Materials Database"}, "ground_state": {"method": "r²SCAN", "program": "dft", "energy_above_hull_meV_per_atom": 26}, "notes_on_the_results": {"notes": ["By their coarse meshes of k-points, the list's energies can be several meV off.", "The pairs that O bridges at over 140° are Eu–O–Eu at 5.57 Å (153°).", "This is the lowest state found from nine collinear starts. The list's distances and energies, per Eu, are from rougher runs with fewer k-points, on the structure relaxed from parallel spins. With the full k-points, and relaxed only where that promised a gain, the best other state lies 8.0 meV per Eu higher. The list leaves out further states, from +10.9 up."]}}